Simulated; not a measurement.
{"film": "amorphous InGaZnO₄ of low density (5.24 g/cm³)", "defect": "one added H", "method": "Plane-wave PAW DFT in VASP 6.6.1, with the potentials In_d, Ga_d_GW, Zn, O and H, at 450 eV, in a periodic amorphous cell of about 72 metal atoms, made self-consistent at the one k-point (¼, ¼, ¼). Each run begins with a rough one in PBEsol, which in a charged cell gives a BRMIX warning, as it starts from neutral atoms. Every run is a single point at a structure that r²SCAN relaxed in our DFT code, in a cell that a learned potential had quenched. A defect's structure is a minimum from a search about one site. It needn't be the lowest there, nor its charge the stable one. The cell has one defect for about 100 O, and a uniform background cancels any charge. Its O are matched to the perfect film's by the least movement, which also names any vacant site, and a distance from the defect is from the nearest of that site and its H. r²SCAN and LAK are meta-GGAs, and HSE06 is a screened hybrid. A quadrupole coupling, as NMR sees it, is C_Q = eQV_zz/h, where V_zz is the largest principal value in size of the electric field gradient at the nucleus, with the atoms at rest and no spin. η is that tensor's asymmetry, from 0 to 1, and near 1 the sign of C_Q means little. Q is 2.85783 for ²H, −25.58 for ¹⁷O, 772 for ¹¹⁵In, 107 for ⁷¹Ga and 122 for ⁶⁷Zn, in mb (Pyykkö, Mol. Phys. 116, 1328, 2018), the last good to 8%. The cores are frozen, so their polarisation is left out. The atoms described are any H, any hydroxyl's O, the nearest metal to any H on metal and, where electrons are trapped, the nearby metal or pair of metals whose spheres gain most s electrons in r²SCAN. Beside an H, those must also match the metals that hold the electrons in our DFT code. If that leaves no O or no metal, the most changed one is added, which is that within 4 Å whose 1s level the defect moves most, up or down. In, Ga and Zn count as bonded to O within 2.65, 2.35 and 2.5 Å, and to H within 2.45, 2.2 and 2.25, and H to O within 1.3.", "film's_making": "The film is modelled by 8 cubic, periodic and stoichiometric cells of 168 atoms, with no surface and no hydrogen of their own. A learned potential cooled each from a melt, at 10 K/ps from 1,900 to 700 K, in a swollen box that it then released, which left it less dense, with wider voids. r²SCAN relaxed the cells to zero pressure, though a cube keeps a shear stress of about 1 GPa, and aged them: it put a vacancy (neutral, and +2) or a proton at each O, or a hydride beside each metal atom, relaxed, undid that and relaxed again, and kept any form that was over 0.04 eV lower with no O–O or metal–metal bond. A wider search can still find lower ones. A sputtered or ALD film isn't made so, and its structure may differ.", "known_errors": "Against PySCF's r²SCAN with all electrons in 11 small molecules, the gradients at In, Ga and Zn were on average 10 to 12% too small with the usual potentials, and 2 to 4% with semicore ones, which free the next s and p shells. With either they were about 4% too small at O, and 3% too large at H. In four cells of amorphous InGaZnO₄, semicore potentials raised In's by 10%, Ga's by 9% and Zn's by 4%. No value here is corrected for that. In five defects' cells with the usual potentials, a cutoff of 600 eV or four k-points moved an element's in r²SCAN by under 1% on average. No larger cell was tried, and no second code has repeated a film.", "lab_check": "Against seven measured couplings of Zn, Ga and O in crystalline oxides and hydroxides, r²SCAN's median miss was 20%, which misses our bar of 15%, LAK's 20% and HSE06's 18%. r²SCAN's were 20 to 26% too small at three Ga, 43% at the one Zn, and up to 17% too large at three O. With semicore potentials, which we tried afterwards, its median miss was 18%. We found none at In or H, or in a film.", "series": "Quadrupole couplings: added H atoms in amorphous InGaZnO₄ of low density (5.24 g/cm³)", "cell": {"name": "cell 4, site 157", "atoms_with_no_defect": "In24 Ga24 Zn24 O96", "side_Å": 13.5, "film's_density_g/cm³": 5.24}, "charge": "−1", "hydrogen_is": "a hydroxyl", "atoms_within_4_Å_of_the_defect_or_described_below,_by_their_numbers_in_this_cell,_xyz_in_Å": "H 168: 0.00 0.00 0.00; O 141: 0.75 -0.52 0.34; O 115: -1.96 0.38 -1.22; Ga 36: 1.28 -0.38 2.16; In 14: 2.66 -0.06 -0.88; O 120: 2.20 1.85 -0.01; Zn 53: -2.24 -1.38 -1.64; O 110: 1.63 -0.19 -2.79; Ga 42: 1.17 -3.00 0.42; O 150: 1.10 -2.25 2.27; O 157: 0.41 0.67 3.36; O 142: 2.34 -2.39 -0.89; O 152: -0.50 -3.67 0.19; O 91: -1.06 -2.69 -2.36; O 74: 3.08 -0.09 2.13; Zn 68: 5.26 0.36 -1.10", "about_this_form": ["In r²SCAN this form's highest filled level lies over the conduction edge or within 0.3 eV of it, so in a larger cell the band may take its electrons.", "Its H is bonded as at charge +1, and metals nearby trap the two further electrons. Except in Ga-rich films with no In, such forms nearly always lie over their site's form at +1 in HSE06, even with the Fermi level at the conduction edge.", "The film doesn't go back once this defect is undone, so its changes include a lasting rearrangement."], "nuclei": [{"nucleus": "²H of atom 168", "is": "a hydroxyl's H", "neighbours_(and_how_many_O_each_metal_has)": "nearest O at 0.975 and 2.34 Å; its O has Ga at 1.89 Å (4 O), In at 2.31 Å (4 O)", "C_Q_MHz": {"r²SCAN": 0.271, "LAK": 0.272, "HSE06": 0.272}, "η": {"r²SCAN": 0.04, "LAK": 0.04, "HSE06": 0.04}}, {"nucleus": "¹⁷O of atom 141", "is": "a hydroxyl's O", "neighbours_(and_how_many_O_each_metal_has)": "Ga at 1.89 Å (4 O), In at 2.31 Å (4 O); H at 0.975 Å", "from_the_defect_Å": 0.97, "in_the_perfect_film": "Ga at 1.86 Å (4 O), In at 2.02 Å (4 O), Ga at 2.03 Å (5 O)", "moved_from_there_Å": 0.49, "in_the_perfect_film_in_r²SCAN": {"C_Q_MHz": 5.2, "η": 0.35}, "C_Q_MHz": {"r²SCAN": -6.48, "LAK": -6.54, "HSE06": -6.54}, "η": {"r²SCAN": 0.69, "LAK": 0.65, "HSE06": 0.69}}, {"nucleus": "¹¹⁵In of atom 14", "is": "a metal with a share of the trapped electrons", "neighbours": "O at 2.15, 2.18, 2.31 and 2.35 Å; nearest metal Zn at 2.64 Å", "from_the_defect_Å": 2.8, "in_the_perfect_film": "O at 2.02, 2.07, 2.11 and 2.17 Å; nearest metal Zn at 3.26 Å", "moved_from_there_Å": 2.12, "s_electrons_gained_in_r²SCAN": 0.18, "in_the_perfect_film_in_r²SCAN": {"C_Q_MHz": 328, "η": 0.74}, "C_Q_MHz": {"r²SCAN": 278, "LAK": 281, "HSE06": 294}, "η": {"r²SCAN": 0.71, "LAK": 0.79, "HSE06": 0.77}}, {"nucleus": "⁶⁷Zn of atom 68", "is": "a metal with a share of the trapped electrons", "neighbours": "O at 1.95, 2.01 and 2.05 Å; nearest metal In at 2.64 Å", "from_the_defect_Å": 5.38, "in_the_perfect_film": "O at 1.91, 1.97, 2.03 and 2.06 Å; nearest metal Ga at 2.78 Å", "moved_from_there_Å": 0.45, "s_electrons_gained_in_r²SCAN": 0.06, "in_the_perfect_film_in_r²SCAN": {"C_Q_MHz": 21.3, "η": 0.76}, "C_Q_MHz": {"r²SCAN": 20.2, "LAK": 20.5, "HSE06": 20.8}, "η": {"r²SCAN": 0.55, "LAK": 0.54, "HSE06": 0.57}}], "other_atoms_within_4_Å": {"columns": "the atom (and its neighbours), its distance from the defect in Å, C_Q in MHz in the perfect film in r²SCAN, the same here in r²SCAN, LAK and HSE06, and η here in r²SCAN", "rows": ["O 115 (GaZn, was InGaZn) 2.34 6.12 4.93 4.47 5.16 0.67", "Ga 36 (4 O) 2.54 16.8 17.2 17.4 18.1 0.56", "O 120 (In2Ga) 2.88 5.92 4.00 3.69 4.24 0.63", "Zn 53 (3 O) 3.10 54.9 58.2 58.8 58.8 0.33", "O 110 (InGaZn) 3.24 5.49 -4.31 -4.00 -4.50 0.98", "Ga 42 (4 O, was 5 O) 3.25 19.9 21.8 22.0 22.6 0.95", "O 150 (Ga2Zn2) 3.38 3.22 3.84 3.61 3.95 0.26", "O 157 (GaZn3) 3.46 3.30 3.67 3.30 3.82 0.82", "O 142 (InGa2Zn, was Ga2Zn) 3.46 5.00 -3.98 -3.76 -4.19 0.55", "O 152 (Ga2Zn) 3.71 5.31 5.07 4.70 5.24 0.41", "O 91 (Ga2Zn) 3.73 4.68 5.36 4.95 5.59 0.24", "O 74 (In2Ga) 3.75 5.65 4.38 4.03 4.68 0.85"]}, "run_times": ["r²SCAN ground state, with core levels and field gradients, in VASP, 2 runs (168 to 169 atoms): 655 to 737 s each on 16 vCPUs (AMD EPYC).", "LAK ground state, with core levels and field gradients, in VASP (169 atoms): 853 s on 16 vCPUs (Intel Xeon).", "HSE06 ground state, with core levels and field gradients, in VASP (169 atoms): 3,247 s on 16 vCPUs (Intel Xeon)."]}